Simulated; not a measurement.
{"formula": "Sr6Rh2Pt", "space_group": "P-31m", "property": "plasma frequency and Fermi velocity", "method": {"name": "r²SCAN", "program": "The DFT code and BoltzTraP2 26.3.1", "known_error": "In our tests on 28 metals, its plasma frequencies missed the measured ones by 13% in the median and were mostly too high, most of all in the magnets Fe and FeSn, at 1.7 and 2.6 times the measured."}, "notes": ["BoltzTraP2 interpolated the bands from 95 irreducible k-points. The sums over the Fermi surface are at 300 K, without spin–orbit coupling. The plasma frequency is Drude's, unscreened. All electrons are taken to have one mean free path λ, which isn't calculated. Correlations that make electrons heavier are left out."], "structure": {"cell": {"a": 7.323, "c": 7}, "sites": [["Sr", "6k", 0.3357, 0, 0.2398], ["Rh", "2c", "1/3", "2/3", 0], ["Pt", "1b", 0, 0, 0.5]], "relaxed_in": "r²SCAN", "starting_structure": "a calculated one from the Alexandria database"}, "values": {"plasma_frequency_eV": 2.63, "rms_fermi_velocity_1e5_m_per_s": 4.69, "resistivity_times_mean_free_path_1e-16_ohm_m2": 34.0, "lowest_plasma_frequency_eV": 2.34, "highest_plasma_frequency_eV": 3.14, "resistivity_times_mean_free_path_along_best_axis_1e-16_ohm_m2": 25.3, "resistivity_times_mean_free_path_along_worst_axis_1e-16_ohm_m2": 41.0}, "ground_state": {"method": "r²SCAN", "program": "dft", "energy_above_hull_meV_per_atom": 62, "magnetic_order": "none"}, "notes_on_the_results": {"notes": ["The plasma frequency is 2.34 eV in the ab plane and 3.14 along c, with a root mean square of 2.63. On their own k-mesh, these sums have 0.44 states per eV and atom at the Fermi level.", "The resistivity times λ is 41.0 × 10⁻¹⁶ Ω m² in the ab plane and 25.3 along c, with a harmonic mean of 34.0."]}, "run_times": {"this_property": ["r²SCAN single point with band energies (9 atoms, 150 k-points, bands at 44 k-points): 21 s on 4 vCPUs (AMD EPYC).", "r²SCAN single point with band energies, 2 runs (9 atoms, 150 k-points): 11 s (bands at 95 k-points) and 17 s (bands at 320 k-points) on 16 vCPUs (AMD EPYC).", "BoltzTraP2, band interpolation and Boltzmann transport, 2 runs (9 atoms, 4 bands): 2 s (44 irreducible k-points) and 3 s (95 irreducible k-points) on 4 vCPUs (AMD EPYC).", "Together these used 9.2 vCPU-minutes."]}}